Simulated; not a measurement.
{"formula": "Gd5Bi3", "space_group": "Pnma", "property": "relaxed structure and formation energy", "method": {"name": "r²SCAN+rVV10", "program": "our DFT code", "known_error": "On compounds with a large volume per atom in our tests, it missed measured formation enthalpies by 0.06 eV per atom and volumes by 1.7% on average. Its competing phases and elements may have used any of our builds. Put on one zero, their energies agreed within 0.13 meV per atom in nine of ten, but about one magnetic run in fifty ended in another state."}, "notes": ["A learned potential took the relaxation's first steps, and DFT finished it. No distortion of lower symmetry was looked for, except any that an order of spins or orbitals brings, so the crystal may be unstable against one.", "The values with spin–orbit coupling rest on a further run, with no atom moved and the spins started along c. All the others leave it out. In our tests on six compounds, our DFT code and VASP differed by 0.01 eV per atom on average in the coupling's effect on the formation energy.", "The hull is built from a list of measured and predicted phases of these elements, in the same method. Most of those were relaxed by a learned potential and then loosely by DFT, which in a few left the potential's cell as it was.", "Without spin–orbit coupling, which lowers free atoms of Tl, Pb, Bi and Po, the cohesive energy is too high.", "The states at the Fermi level are averaged over about 0.1 eV.", "A label such as Gd1 counts that element's sites, in the structure's order."], "caution": "Some of these results are doubtful; see the notes after them.", "structure": {"cell": {"a": 8.213, "b": 9.538, "c": 12.251}, "sites": [["Gd", "4c", 0.029, 0.25, 0.0101], ["Gd", "4c", 0.1811, 0.25, 0.2702], ["Gd", "4c", 0.3609, 0.25, 0.7948], ["Gd", "8d", 0.1968, 0.0596, 0.5591], ["Bi", "4c", 0.4163, 0.25, 0.0471], ["Bi", "8d", 0.0728, 0.0055, 0.8268]], "relaxed_in": "r²SCAN+rVV10", "before_relaxation": {"source": "a calculated one from the Open Quantum Materials Database", "space_group": "Pnma", "cell": {"a": 8.314, "b": 9.614, "c": 12.148}, "sites": [["Gd", "4c", 0.0248, 0.25, 0.0118], ["Gd", "4c", 0.186, 0.25, 0.2794], ["Gd", "4c", 0.3533, 0.25, 0.7861], ["Gd", "8d", 0.1943, 0.0615, 0.5579], ["Bi", "4c", 0.4099, 0.25, 0.0431], ["Bi", "8d", 0.0657, 0.0047, 0.8253]]}}, "values": {"formation_energy_eV_per_atom": -0.904, "energy_above_hull_meV_per_atom": 7, "cohesive_energy_eV_per_atom": 4.54, "band_gap_eV": 0.0, "states_at_fermi_level_per_eV_per_atom": 0.32, "unenhanced_sommerfeld_coefficient_mJ_per_K2_per_mol_of_atoms": 0.76, "density_g_per_cm3": 9.78, "volume_Å3_per_atom": 29.99, "magnetic_order": "antiferromagnetic", "kind_of_order_is_decided_in_this_method": false, "net_moment_μB_per_formula_unit": 0.0, "formation_energy_with_spin_orbit_eV_per_atom": -0.885, "band_gap_with_spin_orbit_eV": 0.0, "states_at_fermi_level_with_spin_orbit_per_eV_per_atom": 0.34, "dimensions_of_bonding": 3, "is_polar": false, "nearest_neighbours_Å": {"Gd–Bi": 3.1}, "neighbours": {"Gd1": "5 Bi (1 at 3.21 and 4 at 3.26 Å) and 8 Gd at 3.39 to 3.98 Å", "Gd2": "6 Bi at 3.12 to 3.42 Å and 8 Gd (1 at 3.42 and 7 at 3.93 to 4.14 Å)", "Gd3": "5 Bi (1 at 3.12, 2 at 3.27 and 2 at 3.35 Å) and 5 Gd (2 at 3.67, 2 at 3.76 and 1 at 3.79 Å)", "Gd4": "5 Bi at 3.10 to 3.47 Å and 6 Gd at 3.39 to 3.76 Å", "Bi1": "8 Gd at 3.10 to 3.35 Å [triangular dodecahedron]", "Bi2": "9 Gd at 3.24 to 3.47 Å"}, "lowest_mixture_of_other_formulas": [{"formula": "Gd2Bi", "space_group": "I4/mmm", "share_of_atoms": 0.562, "formation_energy_eV_per_atom": -0.832, "structure_is_by_analogy": true}, {"formula": "Gd4Bi3", "space_group": "I-43d", "share_of_atoms": 0.438, "formation_energy_eV_per_atom": -1.013, "structure_is_by_analogy": true}], "energy_above_that_mixture_meV_per_atom": 7}, "notes_on_the_results": {"notes": ["The formation energy is relative to ferromagnetic hcp Gd and rhombohedral Bi.", "Another structure of this formula, one built by analogy with a form of Tb₅Bi₃, in space group P6_3/mcm, lies 7 meV per atom below the crystal. That structure has a formation energy of −0.911 eV per atom and 29.7 Å³ per atom, and is listed with 16 atoms in its primitive cell. On its own mesh of k-points, that structure's gap is zero in r²SCAN+rVV10 (a full calculation may find another magnetic order, and a gap that differs by about 1 eV).", "The magnetic order is undecided, since the lowest states are too close to rank with confidence.", "Against the structure on which the magnetic orders were first compared, the lowest one's relaxation shifts atoms by up to 0.12 Å.", "r²SCAN+rVV10 can choose the wrong magnetic order in a metal."]}, "run_times": {"relaxation_and_ground_state": ["The learned potential PET-OMat, first guess at the structure, which DFT may not use (32 atoms): 9 s on 4 vCPUs (AMD EPYC).", "Our DFT code, r²SCAN+rVV10 single point, 25 runs (32 atoms, spin-polarised): from 79 s to 17 min (both of those: 36 k-points, light settings) on 4 vCPUs, summing to 2.0 h.", "Our DFT code, r²SCAN+rVV10 single point, 5 runs (spin-polarised, light settings): from 77 s to 4.5 min (both of those: 32 atoms, 36 k-points) on 16 vCPUs, summing to 11 min.", "Our DFT code, r²SCAN+rVV10 single point, 4 runs (32 atoms, spin-polarised): from 5 s (36 k-points, light settings) to 8 s (96 k-points) on one H100 GPU, summing to 25 s.", "Our DFT code, r²SCAN+rVV10 relaxation (32 atoms, 54 k-points, spin-polarised, 8 steps): 13 s on one H100 GPU.", "Our DFT code, r²SCAN+rVV10 relaxation (32 atoms, 54 k-points, spin-polarised, 6 steps): 3.1 min on 16 vCPUs (AMD EPYC).", "Our DFT code, r²SCAN+rVV10 single point with band energies (32 atoms, 96 k-points, bands at 100 k-points, spin-polarised): 3.8 min on 16 vCPUs (AMD EPYC).", "Our DFT code, r²SCAN+rVV10 single point with density of states (32 atoms, 24 k-points, 192-point k-mesh for the density of states, spin-polarised): 4.2 min on 16 vCPUs (Intel Xeon).", "Our DFT code, r²SCAN+rVV10+SOC single point with density of states (32 atoms, 24 k-points, 192-point k-mesh for the density of states): 2.1 min on one H100 GPU.", "Together these used 14 vCPU-hours and 2.7 min of an H100."]}}